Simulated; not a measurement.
{"series": "A molecule breaks one of a surface atom's bonds (the etchant: I₂; the proton's relay: none; the atom's end groups: I₂; the atom's bonds to the solid: 2; the earlier steps: 1 × HI; the kind of bond: one to the solid)", "what_changes": "the surface and its site, and where an atom has unlike bonds the one that breaks", "about": "These values are gathered from the members' own records, and the series may have further members that aren't given here. A pair of members is compared in the methods that have both. The methods disagree on it if two put it in opposite orders, each by more than any stated margin, and it's otherwise too close to tell if one is within that margin. Signs are counted likewise. A percentage is null where the mean size is within the margin. Agreement between methods doesn't show that they're right.", "quantities": [{"quantity": "the adsorption energy, in eV", "methods_and_checks": [{"for": ["Ge(100)-(2×1), with one H on each dimer atom; site 1; (*Ge)₂GeI₂; bond to *Ge (a back bond)", "Si(111), with one H on each top Si atom; site 1; (*Si)₂SiI₂; bond to *Si (a back bond)"], "about": "Plane-wave PAW DFT on slabs in VASP 6.6.1, with no zero-point terms. A learned potential proposed the structures, r²SCAN+rVV10 converged them, and any other method is a single point on those. Where 17 saddles from the same search were set against experiments, mostly for small molecules on silicon and metals, r²SCAN+rVV10's energy from the gas was off by 0.38 eV on average (70% of their mean size), and too low in 16. Against seven measured activation energies of eliminations from silanes, halodisilanes and germanes in the gas, r²SCAN+rVV10 with zero-point terms was off by 0.18 eV on average (8%), and missed our mark on the changes between like reactions (0.28 eV off, or about 100% of their mean size). On those molecules ωB97M-V (7%) and CCSD(T) (5%) met our marks. The highest step of one atom's removal didn't predict the measured activation energies of eight whole etches of Si and SiO₂, and missed our mark. Three of those, all by halogens or their atoms, had a stage for which no path to a stable product was found, and the other five were off by 0.8 eV on average (about 80%). These checks, and any counts of repeated searches, are from calculations in our DFT code, another code. The quickest 26 of 28 steps that were searched afresh in both codes had the same sort of outcome, though in one a search found only a part of the path. Their r²SCAN+rVV10 barriers and other energies differed by a mean 0.018 eV (under 2%), and by at most 0.05 eV but for two reaction energies (0.13 and 0.28 eV), whose searches probably found different products. The other 2 weren't compared. RPBE has no dispersion term, so can put a state that dispersion binds, as it does a large adsorbed molecule, far too high. The methods' agreement is therefore also counted without it. A value “on a cluster” is a hybrid's on the slab, corrected to the named method on a cluster that is cut from it, and so isn't independent of that hybrid's."}, {"for": ["Si(100)-(2×1), with one H on each dimer atom; site 1; (*Si)₂SiI₂; bond to *Si (a back bond)"], "about": "Plane-wave PAW DFT on slabs in VASP 6.6.1, with no zero-point terms. A learned potential proposed the structures, r²SCAN+rVV10 converged them, and any other method is a single point on those. Where 17 saddles from the same search were set against experiments, mostly for small molecules on silicon and metals, r²SCAN+rVV10's energy from the gas was off by 0.38 eV on average (70% of their mean size), and too low in 16. Against seven measured activation energies of eliminations from silanes, halodisilanes and germanes in the gas, r²SCAN+rVV10 with zero-point terms was off by 0.18 eV on average (8%), and missed our mark on the changes between like reactions (0.28 eV off, or about 100% of their mean size). On those molecules ωB97M-V (7%) and CCSD(T) (5%) met our marks. The highest step of one atom's removal didn't predict the measured activation energies of eight whole etches of Si and SiO₂, and missed our mark. Three of those, all by halogens or their atoms, had a stage for which no path to a stable product was found, and the other five were off by 0.8 eV on average (about 80%). These checks, and any counts of repeated searches, are from calculations in our DFT code, another code. The quickest 26 of 28 steps that were searched afresh in both codes had the same sort of outcome, though in one a search found only a part of the path. Their r²SCAN+rVV10 barriers and other energies differed by a mean 0.018 eV (under 2%), and by at most 0.05 eV but for two reaction energies (0.13 and 0.28 eV), whose searches probably found different products. The other 2 weren't compared. RPBE has no dispersion term, so can put a state that dispersion binds, as it does a large adsorbed molecule, far too high. The methods' agreement is therefore also counted without it."}], "members": [{"member": "Ge(100)-(2×1), with one H on each dimer atom; site 1; (*Ge)₂GeI₂; bond to *Ge (a back bond)", "note": "Its own record lists a doubt. In its product one of the etchant's halogens bridges two atoms.", "r²SCAN+rVV10": -0.62, "HSE06-D3(BJ)": -0.81, "rev-vdW-DF2": -0.7, "RPBE": 0.12}, {"member": "Si(100)-(2×1), with one H on each dimer atom; site 1; (*Si)₂SiI₂; bond to *Si (a back bond)", "note": "Its own record lists a doubt. A search for the etchant's first reaction there has a record of its own.", "r²SCAN+rVV10": -0.53, "HSE06-D3(BJ)": -0.7, "rev-vdW-DF2": -0.61, "RPBE": 0.14}, {"member": "Si(111), with one H on each top Si atom; site 1; (*Si)₂SiI₂; bond to *Si (a back bond)", "note": "Its own record lists a doubt. In its product one of the etchant's halogens bridges two atoms.", "r²SCAN+rVV10": -0.56, "HSE06-D3(BJ)": -0.72, "rev-vdW-DF2": -0.64, "RPBE": 0.03, "ωB97M-V on a cluster": -0.52}], "agreement": {"margin": 0.03, "all methods but RPBE and ωB97M-V on a cluster": {"on_each_member's_sign": {"agree": 3, "disagree": 0}, "on_each_pair's_order": {"agree": 2, "disagree": 0, "too_close_to_tell": 1}}, "all methods": {"on_each_member's_sign": {"agree": 0, "disagree": 2, "too_close_to_tell": 1}, "on_each_pair's_order": {"agree": 0, "disagree": 1, "too_close_to_tell": 2}}, "HSE06-D3(BJ) against r²SCAN+rVV10": {"on_each_member's_sign": {"agree": 3, "disagree": 0}, "on_each_pair's_order": {"agree": 2, "disagree": 0, "too_close_to_tell": 1}, "mean_difference": -0.173, "mean_absolute_difference_as_percent_of_the_mean_size": 30.4, "mean_absolute_difference_in_changes_between_members_as_percent_of_their_mean_size": 33.3}, "rev-vdW-DF2 against r²SCAN+rVV10": {"on_each_member's_sign": {"agree": 3, "disagree": 0}, "on_each_pair's_order": {"agree": 2, "disagree": 0, "too_close_to_tell": 1}, "mean_difference": -0.08, "mean_absolute_difference_as_percent_of_the_mean_size": 14.0, "mean_absolute_difference_in_changes_between_members_as_percent_of_their_mean_size": 0.0}, "RPBE against r²SCAN+rVV10": {"on_each_member's_sign": {"agree": 0, "disagree": 2, "too_close_to_tell": 1}, "on_each_pair's_order": {"agree": 0, "disagree": 1, "too_close_to_tell": 2}, "mean_difference": 0.667, "mean_absolute_difference_as_percent_of_the_mean_size": 117.0, "mean_absolute_difference_in_changes_between_members_as_percent_of_their_mean_size": 166.7}}}, {"quantity": "the reaction energy, in eV", "methods_and_checks": [{"for": ["Ge(100)-(2×1), with one H on each dimer atom; site 1; (*Ge)₂GeI₂; bond to *Ge (a back bond)", "Si(111), with one H on each top Si atom; site 1; (*Si)₂SiI₂; bond to *Si (a back bond)"], "about": "Plane-wave PAW DFT on slabs in VASP 6.6.1, with no zero-point terms. A learned potential proposed the structures, r²SCAN+rVV10 converged them, and any other method is a single point on those. Where 17 saddles from the same search were set against experiments, mostly for small molecules on silicon and metals, r²SCAN+rVV10's energy from the gas was off by 0.38 eV on average (70% of their mean size), and too low in 16. Against seven measured activation energies of eliminations from silanes, halodisilanes and germanes in the gas, r²SCAN+rVV10 with zero-point terms was off by 0.18 eV on average (8%), and missed our mark on the changes between like reactions (0.28 eV off, or about 100% of their mean size). On those molecules ωB97M-V (7%) and CCSD(T) (5%) met our marks. The highest step of one atom's removal didn't predict the measured activation energies of eight whole etches of Si and SiO₂, and missed our mark. Three of those, all by halogens or their atoms, had a stage for which no path to a stable product was found, and the other five were off by 0.8 eV on average (about 80%). These checks, and any counts of repeated searches, are from calculations in our DFT code, another code. The quickest 26 of 28 steps that were searched afresh in both codes had the same sort of outcome, though in one a search found only a part of the path. Their r²SCAN+rVV10 barriers and other energies differed by a mean 0.018 eV (under 2%), and by at most 0.05 eV but for two reaction energies (0.13 and 0.28 eV), whose searches probably found different products. The other 2 weren't compared. RPBE has no dispersion term, so can put a state that dispersion binds, as it does a large adsorbed molecule, far too high. The methods' agreement is therefore also counted without it. A value “on a cluster” is a hybrid's on the slab, corrected to the named method on a cluster that is cut from it, and so isn't independent of that hybrid's."}, {"for": ["Si(100)-(2×1), with one H on each dimer atom; site 1; (*Si)₂SiI₂; bond to *Si (a back bond)", "Si(110), with one H on each top Si atom; site 1; (*Si)(*SiH)SiI₂; bond to *SiH (a chain bond)"], "about": "Plane-wave PAW DFT on slabs in VASP 6.6.1, with no zero-point terms. A learned potential proposed the structures, r²SCAN+rVV10 converged them, and any other method is a single point on those. Where 17 saddles from the same search were set against experiments, mostly for small molecules on silicon and metals, r²SCAN+rVV10's energy from the gas was off by 0.38 eV on average (70% of their mean size), and too low in 16. Against seven measured activation energies of eliminations from silanes, halodisilanes and germanes in the gas, r²SCAN+rVV10 with zero-point terms was off by 0.18 eV on average (8%), and missed our mark on the changes between like reactions (0.28 eV off, or about 100% of their mean size). On those molecules ωB97M-V (7%) and CCSD(T) (5%) met our marks. The highest step of one atom's removal didn't predict the measured activation energies of eight whole etches of Si and SiO₂, and missed our mark. Three of those, all by halogens or their atoms, had a stage for which no path to a stable product was found, and the other five were off by 0.8 eV on average (about 80%). These checks, and any counts of repeated searches, are from calculations in our DFT code, another code. The quickest 26 of 28 steps that were searched afresh in both codes had the same sort of outcome, though in one a search found only a part of the path. Their r²SCAN+rVV10 barriers and other energies differed by a mean 0.018 eV (under 2%), and by at most 0.05 eV but for two reaction energies (0.13 and 0.28 eV), whose searches probably found different products. The other 2 weren't compared. RPBE has no dispersion term, so can put a state that dispersion binds, as it does a large adsorbed molecule, far too high. The methods' agreement is therefore also counted without it."}], "members": [{"member": "Ge(100)-(2×1), with one H on each dimer atom; site 1; (*Ge)₂GeI₂; bond to *Ge (a back bond)", "note": "Other bonds changed too, so its value isn't this step's. In its product one of the etchant's halogens bridges two atoms."}, {"member": "Si(100)-(2×1), with one H on each dimer atom; site 1; (*Si)₂SiI₂; bond to *Si (a back bond)", "note": "Its own record lists a doubt. A search for the etchant's first reaction there has a record of its own.", "r²SCAN+rVV10": 0.18, "HSE06-D3(BJ)": -0.01, "rev-vdW-DF2": 0.03, "RPBE": 0.93}, {"member": "Si(110), with one H on each top Si atom; site 1; (*Si)(*SiH)SiI₂; bond to *SiH (a chain bond)", "note": "Other bonds changed too, so its value isn't this step's. A search for the etchant's first reaction there has a record of its own. Earlier steps pressed their atoms into a tight place, and the value includes the relief of any strain there."}, {"member": "Si(111), with one H on each top Si atom; site 1; (*Si)₂SiI₂; bond to *Si (a back bond)", "note": "Its own record lists a doubt. It's to the lowest product found.", "r²SCAN+rVV10": 0.18, "HSE06-D3(BJ)": 0.0, "rev-vdW-DF2": 0.08, "RPBE": 1.0}], "agreement": {"margin": 0.03, "all methods but RPBE": {"on_each_member's_sign": {"agree": 0, "disagree": 0, "too_close_to_tell": 2}, "on_each_pair's_order": {"agree": 0, "disagree": 0, "too_close_to_tell": 1}}, "all methods": {"on_each_member's_sign": {"agree": 0, "disagree": 0, "too_close_to_tell": 2}, "on_each_pair's_order": {"agree": 0, "disagree": 0, "too_close_to_tell": 1}}, "HSE06-D3(BJ) against r²SCAN+rVV10": {"on_each_member's_sign": {"agree": 0, "disagree": 0, "too_close_to_tell": 2}, "on_each_pair's_order": {"agree": 0, "disagree": 0, "too_close_to_tell": 1}, "mean_difference": -0.185, "mean_absolute_difference_as_percent_of_the_mean_size": 102.8, "mean_absolute_difference_in_changes_between_members_as_percent_of_their_mean_size": null}, "rev-vdW-DF2 against r²SCAN+rVV10": {"on_each_member's_sign": {"agree": 1, "disagree": 0, "too_close_to_tell": 1}, "on_each_pair's_order": {"agree": 0, "disagree": 0, "too_close_to_tell": 1}, "mean_difference": -0.125, "mean_absolute_difference_as_percent_of_the_mean_size": 69.4, "mean_absolute_difference_in_changes_between_members_as_percent_of_their_mean_size": null}, "RPBE against r²SCAN+rVV10": {"on_each_member's_sign": {"agree": 2, "disagree": 0}, "on_each_pair's_order": {"agree": 0, "disagree": 0, "too_close_to_tell": 1}, "mean_difference": 0.785, "mean_absolute_difference_as_percent_of_the_mean_size": 436.1, "mean_absolute_difference_in_changes_between_members_as_percent_of_their_mean_size": null}}}]}